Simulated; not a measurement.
{"step": "Ti(N(CH3)2)4* → Ti(N(CH3)2)3* + N(CH3)2*", "covered_by": "CH3*, 14 in the cell, or 7.7 a nm²", "face": "C54-TiSi₂(111)", "about": "Part of a network of reactions for the thermal atomic layer deposition of TiSi2 on itself. The slab was cut from the crystal at rev-vdW-DF2's lattice (a = 4.805, b = 8.267, c = 8.541 Å), and is 6.9 Å thick, with its lowest 42% of atoms held and Si outermost. In rev-vdW-DF2 it had the lowest surface energy of 26 endings of 9 low-index faces that aren't polar, each in its smallest cell, at chemical potentials midway between those of the film's equilibria with its two neighbouring solids. In rev-vdW-DF2's tests of this slab with Cl, CO and an adatom, a finer k-mesh than the energies' moved an energy of adsorption by up to 0.01 eV (1.1%), a wider cell (where the site was the same) by 0.006 eV (0.5%), and more held layers by 0.04 eV (3.5%), where the percentages are of those energies' mean size. The film is taken to be this form of the crystal, though it may grow in another, or be amorphous.", "method": "Plane-wave PAW DFT in our DFT code. rev-vdW-DF2 made the structures and vibrations, from starts that learned potentials proposed, and r²SCAN+rVV10, optB88-vdW and RPBE are single points on those structures. optB88-vdW is close kin to rev-vdW-DF2, so their agreement shows little. RPBE has no dispersion, so it binds large fragments too weakly, to the slab and to each other. A star marks what is adsorbed. Energies are electronic, with no zero-point energy unless they say so. PET-MAD ran with D3 dispersion. The slab is Ti32Si64, with its lowest 40 atoms held, in a cell of 1.82 nm² by 30 Å, with a dipole correction. Its k-mesh is 2×2 shifted for structures and 2×2 shifted for energies, which are extrapolated from a Gaussian smearing of 0.2 eV. Each energy had a search for lower electronic states. rev-vdW-DF2's also tested for a magnet, and the other methods have spin only where it found one. In a bond or a structure the slab's atoms are marked (s) and the layer's (l), and z is from the slab's highest atom under the layer alone. Atoms count as bonded within 1.22 times the sum of their covalent radii plus 0.1 Å, and hollows of different stacking aren't told apart. Wavenumbers are with the slab held still, so by the reduced mass the stretch of a bond to one of its atoms is too low, by up to about half where that atom is much the lighter. The layer is held still too, so the stretch of a heavy atom's bond to one of its light atoms can be several times too low. The layer's copies are spectators, and whatever the equation names is added to them. Every structure has that same count, which stay whole on the slab but are arranged anew, and its energy is taken against the layer alone, as its own search arranged it, which needn't be the lowest way. What is added can squeeze the spectators into the rest of a small cell, which can cost more than on a wide face at this coverage. Only a metal atom that is added, bare or in a complex, may bond to spectators, and not if one of its ligands is their like. Any other bond to one counts as another species, and so as another step. Whether such a layer would form, or last at a process's temperature, isn't tested here. Each reactant and product is at its lowest found, in a cell of its own with the whole layer. But Ti(N(CH3)2)4* was sought by landing the free molecule, so a lower form may lie behind a barrier. A path may pass through such a form, and the values still count from the given one.", "the_layer_alone_in_rev-vdW-DF2": {"copies_by_their_bonds": {"C to 1 Si": 12, "C to 1 Si; H to 1 Ti": 2}, "it_rebuilds_the_face": "It moves atoms of the slab by up to about 0.9 Å."}, "search": "The learned potential PET-MAD began 18 scans and 40 guesses with the bonds half made, tried tops in 112 further arrangements of the spectators, and refined the lowest. A further search put DFT's top on the clean face among the spectators. DFT tried only the lowest few paths, and a lower one may exist. Moves between sites, of the spectators too, are taken to be faster than the step.", "known_errors": ["Against 15 barriers of small molecules on Ru, Rh, Ir and NiAl, derived from measurements (three are those of functionals that match molecular beams, one of them RPBE), the mean absolute error was 0.41 eV (46% of the mean size) in rev-vdW-DF2, 0.50 (55%) in r²SCAN+rVV10, 0.35 (39%) in optB88-vdW and 0.16 (18%) in RPBE. On average rev-vdW-DF2 put the 7 from the gas 0.56 eV (77%) too low, the 5 splittings on the surface 0.29 eV (31%) too low and the 3 recombinations 0.28 eV (22%) too high. In rev-vdW-DF2, 29 differences between them of over 0.2 eV (0.87 on average) were 58% off, and 86% had the right sign. So rev-vdW-DF2 missed our pass mark (0.2 eV and 25%, with differences under 50% off and 85% right in sign). RPBE met it. Trends between faces are barely tested. No measured case had a halogen, a precursor or a large ligand, or was on Mo or a silicide.", "In all 26 whole reactions that were checked against tabulated enthalpies (of metal halides, carbonyls and RuO₄), all four methods put the way from the gaseous precursor to the film too far uphill, by a mean 1.6 to 1.9 eV a molecule (47% to 57% of the mean size). Their spread doesn't show this error, and how it's shared among the steps is unknown.", "That check is of clean faces. Among spectators only two values were checked, water's binding among O on Ru and CO's barrier to burning among O on Rh (with 0.44 of a layer, against the measured 0.5), and the mean absolute error was 0.18 eV (20% of the mean size) in rev-vdW-DF2, 0.33 (37%) in r²SCAN+rVV10, 0.18 (21%) in optB88-vdW and 0.27 (30%) in RPBE. These are too few for a pass.", "A lower arrangement may exist. A fragment that is no step's reactant has seldom had such a start.", "Of 161 random states and tops on covered faces, a search twice as long from another seed found one lower by over 0.1 eV for 29 (18%), by 1.12 eV at most, and only a higher one for 25. It found one for 1 of the 2 that had none.", "In 14 random cases with no spin in the narrower cells, VASP's r²SCAN+rVV10 gave the saddles' heights over their two ends within 0.008 eV of this program's on average (1.0% of their mean size), and 0.04 eV at worst."], "outcome": "The top is a saddle that was converged on DFT's forces, with a negative curvature along its mode. DFT relaxations from its two sides gave the structures before and after it. Those could stop at 0.05 eV/Å, so either may be a shelf and no true minimum.", "top_above_the_reactants_eV": {"covered": {"rev-vdW-DF2": 2.31, "r²SCAN+rVV10": 2.34, "optB88-vdW": 2.26, "RPBE": 3.7, "range": "1.44 eV, 54% of their mean size (0.08 eV without RPBE)"}, "clean": {"rev-vdW-DF2": 0.31, "r²SCAN+rVV10": 0.35, "optB88-vdW": 0.31, "RPBE": 0.26}}, "top_above_the_free_molecule_eV": {"covered": {"rev-vdW-DF2": 1.75, "r²SCAN+rVV10": 1.72, "optB88-vdW": 1.45, "RPBE": 4.13, "range": "2.68 eV, 118% of their mean size (0.30 eV without RPBE)", "signs": "agree"}, "clean": {"rev-vdW-DF2": -1.55, "r²SCAN+rVV10": -1.68, "optB88-vdW": -1.68, "RPBE": 0.64}}, "rise_of_the_top_from_the_clean_face_eV": {"rev-vdW-DF2": 3.3, "r²SCAN+rVV10": 3.4, "optB88-vdW": 3.12, "RPBE": 3.5, "range": "0.38 eV, 11% of their mean size (0.28 eV without RPBE)", "signs": "agree"}, "rates": {"about": "By transition-state theory, at kT/h over the highest in free energy of the top and the two sides, with no tunnelling, diffusion or count of equivalent paths. Where two fragments meet, a constant is per site, and is to be multiplied by both coverages. The adsorbate's atoms vibrate harmonically on a rigid slab, with imaginary modes and those under 50 cm⁻¹ raised to that, which understates the entropy of what is loosely bound. They leave out the layer's own vibrations and the entropy of its arrangements. The products apart have no energy here, so no rise to them is counted.", "°C": [200, 300, 400], "forward": {"rev-vdW-DF2_zero_point_change_to_the_top_eV": 0.06, "rev-vdW-DF2_prefactor_over_the_top_at_300_°C_per_s": "1.3e+10", "log10_rate_constant_per_s": {"rev-vdW-DF2": [-15.1, -10.7, -7.6], "r²SCAN+rVV10": [-15.4, -11.0, -7.9], "optB88-vdW": [-14.5, -10.3, -7.3], "RPBE": [-29.9, -22.9, -18.1], "range": [15.4, 12.6, 10.8], "range_without_RPBE": [0.9, 0.7, 0.6]}}, "from_the_gas": {"about": "Of an ideal gas that is trapped at every collision, and then either leaves or takes this step, on 15 sites a nm². It assumes a free way to where the path begins, which may be a ready hole in the layer, so the real chance may be orders of magnitude lower.", "collisions_per_site_and_s_at_10_Pa": [5400.0, 4900.0, 4500.0], "log10_chance_per_collision_if_the_way_in_is_free": {"rev-vdW-DF2": [-28.4, -24.9, -22.4], "r²SCAN+rVV10": [-28.0, -24.6, -22.1], "optB88-vdW": [-25.1, -22.2, -20.1], "RPBE": [-53.8, -45.8, -40.2], "range": [28.7, 23.6, 20.1], "range_without_RPBE": [3.3, 2.7, 2.3]}}}, "in_rev-vdW-DF2": {"apart": {"Ti(N(CH3)2)4*": "it lies clear of the slab"}, "along_the_path": {"before": {"eV_against_the_top_on_the_structures_mesh": -1.38, "parting_Ti1–N33_Å": 1.93, "bonded": "it lies clear of the slab"}, "top": {"eV_against_the_top_on_the_structures_mesh": 0.0, "parting_Ti1–N33_Å": 3.0, "bonded": "N to 1 Si"}, "after": {"eV_against_the_top_on_the_structures_mesh": -0.62, "parting_Ti1–N33_Å": 4.79, "bonded": "N to 1 Si; Ti to a spectator's C"}}, "at_the_top": {"bonds_to_the_slab_Å": {"N33–Si(s)": [1.87]}, "own_bonds_Å": {"Ti1–N6": 1.91, "C2–N6": 1.45, "N6–C7": 1.46, "Ti1–N15": 1.92, "C11–N15": 1.45, "N15–C16": 1.46, "Ti1–N24": 1.93, "C20–N24": 1.45, "N24–C25": 1.45, "C29–N33": 1.47, "N33–C34": 1.48}, "bader_charge_e": -0.23, "bader_charges_e": {"Ti1": 1.85, "C2": 0.34, "N6": -1.11, "C7": 0.33, "C11": 0.34, "N15": -1.1, "C16": 0.33, "C20": 0.34, "N24": -1.11, "C25": 0.34, "C29": 0.3, "N33": -1.34, "C34": 0.29}, "work_function_eV": {"the_layer_alone": 3.83, "with_it": 3.17}, "moment_of_the_cell_μB": 0.31, "wavenumbers_cm-1": "52i 45 53 62 76 87 95 101 106 119 128 136 149 161 164 175 192 193 204 211 220 222 226 229 236 266 290 297 305 309 318 336 346 355 380 467 542 559 570 877 935 937 945 1024 1034 1037 1037 1051 1054 1059 1067 1097 1101 1102 1106 1123 1126 1130 1135 1194 1225 1228 1230 1375 1381 1384 1386 1397 1403 1406 1410 1411 1414 1423 1425 1427 1432 1435 1437 1438 1440 1444 1453 1456 1459 1461 1472 2847 2852 2854 2859 2862 2865 2867 2881 2882 2883 2890 2900 2904 2904 2917 2983 2986 2996 3008 3014 3023 3036 3047 3054", "to_the_nearest_spectators_Å": ["H35–H(l) 2.01", "H36–H(l) 2.16", "H3–H(l) 2.23"], "structure_Å": "Ti1 0.00 0.00 3.82; C2 -2.92 0.69 4.40; H3 -3.07 0.30 3.38; H4 -3.30 1.73 4.42; H5 -3.56 0.09 5.08; N6 -1.53 0.62 4.78; C7 -1.34 1.02 6.17; H8 -0.28 0.94 6.46; H9 -1.66 2.07 6.33; H10 -1.93 0.38 6.85; C11 2.70 1.26 3.93; H12 3.15 2.08 3.33; H13 2.98 0.32 3.44; H14 3.19 1.28 4.93; N15 1.26 1.42 4.03; C16 0.92 2.77 4.47; H17 -0.16 2.91 4.50; H18 1.35 3.52 3.78; H19 1.33 2.98 5.48; C20 -0.34 -2.19 5.82; H21 -1.38 -1.86 5.69; H22 -0.29 -3.27 5.56; H23 -0.09 -2.12 6.90; N24 0.57 -1.41 5.01; C25 1.94 -1.79 5.30; H26 2.10 -2.88 5.16; H27 2.21 -1.56 6.36; H28 2.66 -1.28 4.65; C29 -1.72 -2.09 2.37; H30 -2.24 -3.07 2.37; H31 -2.33 -1.38 1.80; H32 -1.70 -1.78 3.44; N33 -0.37 -2.18 1.80; C34 0.40 -3.29 2.40; H35 -0.25 -4.14 2.64; H36 1.17 -3.63 1.70; H37 0.90 -2.97 3.33; Si(s) -0.23 -2.20 -0.06; H(l) -0.77 -5.15 0.98; H(l) 3.32 -3.55 1.60; H(l) -4.52 1.16 1.90"}}, "notes": ["Ti(N(CH3)2)4* is bound differently on the clean face (Ti to 2 Si and 1 Ti; N to 1 Si (×2)), so the two faces' values are of unlike states.", "The two faces' tops are bound in unlike ways, so their difference includes a change of path.", "In RPBE the reactant lies above the free molecule at this structure, so barriers and rates from that state mean little there."], "notes_on_the_results": {"doubts": ["Ti(N(CH3)2)4*, with the layer, moves an atom of the slab by about 0.88 Å, so it doesn't simply lie on the face as that was cut.", "The top, with the layer, moves an atom of the slab by about 1.02 Å, so it doesn't simply lie on the face as that was cut."]}, "run_times": ["a search for a fragment's layers with the learned potential PET-MAD (224 atoms): 9,991 s on 16 vCPUs (Intel Xeon).", "anneals by molecular dynamics, and relaxations with a learned potential, and not DFT (152 atoms): 114 s on one shared H100.", "relaxations with a learned potential, and not DFT (152 atoms): 2 s on one shared H100.", "rev-vdW-DF2 relaxation of a slab in our DFT code, 5 runs (152 atoms): 168 to 616 s each on 16 vCPUs (AMD EPYC, Intel Xeon).", "rev-vdW-DF2 single point on a slab in our DFT code, with a search for lower electronic states, 4 runs (152 to 189 atoms): 41 to 846 s each on 16 vCPUs (AMD EPYC, Intel Xeon).", "a search for a fragment's poses with the learned potential PET-MAD (133 atoms): 2,240 s on 16 vCPUs (AMD EPYC).", "a search for a step's saddles with the learned potential PET-MAD, 3 runs (133 to 189 atoms): 3,139 to 9,879 s each on 16 vCPUs (AMD EPYC, Intel Xeon).", "a search for a fragment's poses among spectators with the learned potential PET-MAD (189 atoms): 2,927 s on 16 vCPUs (Intel Xeon).", "rev-vdW-DF2 search for a saddle and its ends in our DFT code, with the learned potential PET-MAD choosing the steps, 2 runs (189 atoms): 3,395 to 4,211 s each on 16 vCPUs (AMD EPYC, Intel Xeon).", "r²SCAN+rVV10 single point on a slab in our DFT code, with a search for lower electronic states, 2 runs (152 to 189 atoms): 154 to 1,260 s each on 16 vCPUs (AMD EPYC, Intel Xeon).", "optB88-vdW single point on a slab in our DFT code, with a search for lower electronic states, 2 runs (152 to 189 atoms): 95 to 714 s each on 16 vCPUs (Intel Xeon).", "RPBE single point on a slab in our DFT code, with a search for lower electronic states, 2 runs (152 to 189 atoms): 78 to 227 s each on 16 vCPUs (AMD EPYC, Intel Xeon).", "rev-vdW-DF2 force constants of an adsorbate by finite differences in our DFT code, 7 runs (189 atoms): 2,082 to 4,296 s each on 16 vCPUs (AMD EPYC, Intel Xeon)."]}